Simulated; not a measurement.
{"step": "CH3CH(CH3)CH(CH3)CH3* → CH3CH(CH3)C(CH3)CH3* + H*", "face": "RuAl(100)", "about": "Part of a network of reactions for the thermal atomic layer deposition of RuAl on itself. The slab was cut from the crystal at rev-vdW-DF2's lattice (a = 2.993 Å), and is 8.8 Å thick, with its lowest 57% of atoms held and Al outermost. In rev-vdW-DF2 it had the lowest surface energy of 8 endings of 5 low-index faces that aren't polar, each in its smallest cell, at chemical potentials midway between those of the film's equilibria with its two neighbouring solids. In rev-vdW-DF2's tests of this slab with Cl, CO and an adatom, a finer k-mesh than the energies' moved an energy of adsorption by up to 0.02 eV (0.9%), a wider cell (where the site was the same) by 0.02 eV (0.9%), and more held layers by 0.02 eV (1.2%), where the percentages are of those energies' mean size.", "method": "Plane-wave PAW DFT in our DFT code. rev-vdW-DF2 made the structures and vibrations, from starts that learned potentials proposed, and r²SCAN+rVV10, optB88-vdW and RPBE are single points on those structures. optB88-vdW is close kin to rev-vdW-DF2, so their agreement shows little, and RPBE has no dispersion, so it binds large fragments too weakly. A star marks what is adsorbed. Each fragment is alone in its cell on a clean face, where a film that grows is crowded and rough. Energies are electronic, with no zero-point energy unless they say so. The slab is Al48Ru36, with its lowest 48 atoms held, in a cell of 1.07 nm² by 27.5 Å, with a dipole correction. Its k-mesh is 2×2 shifted for structures and 3×3 for energies, which are extrapolated from a Gaussian smearing of 0.2 eV. Each energy had a search for lower electronic states. rev-vdW-DF2's also tested for a magnet, and the other methods have spin only where it found one. Wavenumbers are with the slab held still, so by the reduced mass the stretch of a bond to one of its atoms is too low, by up to about half where that atom is much the lighter. Reactants and products are each at their lowest found, and apart, from runs that aren't among those timed here. Free molecules and solids were relaxed in rev-vdW-DF2 too, in cells and meshes of their own, and each method has one cutoff for them and the slab. Atoms count as bonded within 1.22 times the sum of their covalent radii plus 0.1 Å, and hollows of different stacking aren't told apart.", "search": "The learned potential PET-MAD began 18 scans and 40 guesses with the bonds half made, and refined the lowest, which it also tried at 24 other places. Another learned potential climbed from 32 copies of the lowest tops. DFT tried 3 of the lowest paths, and a lower one may exist. Moves between sites and conformers are taken to be faster than the step. One calculator jumped between all these structures, which is the likely cause of any warning on its trajectory's energy.", "known_errors": ["Against 15 barriers of small molecules on Ru, Rh, Ir and NiAl, derived from measurements (three are those of functionals that match molecular beams, one of them RPBE), the mean absolute error was 0.41 eV (46% of the mean size) in rev-vdW-DF2, 0.50 (55%) in r²SCAN+rVV10, 0.35 (39%) in optB88-vdW and 0.16 (18%) in RPBE. On average rev-vdW-DF2 put the 7 from the gas 0.56 eV (77%) too low, the 5 splittings on the surface 0.29 eV (31%) too low and the 3 recombinations 0.28 eV (22%) too high. In rev-vdW-DF2, 29 differences between them of over 0.2 eV (0.87 on average) were 58% off, and 86% had the right sign. So rev-vdW-DF2 missed our pass mark (0.2 eV and 25%, with differences under 50% off and 85% right in sign). RPBE met it. Trends between faces are barely tested. No measured case had a halogen, a precursor or a large ligand, or was on Mo or a silicide.", "A random 162 steps were searched again on PET-MAD alone, about three times as hard and from another seed. In rev-vdW-DF2 its top was over 0.1 eV lower (about 14% of a typical barrier) in 24, and that much higher in 11. Only 10 of the lower ones were converged saddles that lead to the products, and those were at most 0.5 eV lower.", "As a test of the program alone, VASP made r²SCAN+rVV10 single points on the same structures for 1099 steps of smaller fragments without spin. Its barriers differed from our DFT code's by a mean 0.004 eV (0.6% of their mean size), and by at most 0.03."], "outcome": "The top is a saddle that was converged on DFT's forces, with a negative curvature along its mode. DFT relaxations from its two sides gave the structures before and after it. Those could stop at 0.05 eV/Å, so either may be a shelf and no true minimum.", "top_above_the_reactants_eV": {"rev-vdW-DF2": 1.71, "r²SCAN+rVV10": 1.78, "optB88-vdW": 1.8, "RPBE": 2.14, "range": "0.43 eV, 23% of their mean size (0.09 eV without RPBE)"}, "top_above_the_free_molecule_eV": {"rev-vdW-DF2": 1.2, "r²SCAN+rVV10": 1.26, "optB88-vdW": 1.19, "RPBE": 2.33, "range": "1.14 eV, 76% of their mean size (0.07 eV without RPBE)", "signs": "agree"}, "reaction_energy_eV": {"rev-vdW-DF2": 0.32, "r²SCAN+rVV10": 0.57, "optB88-vdW": 0.26, "RPBE": 0.65, "range": "0.39 eV, 87% of their mean size (0.31 eV without RPBE)", "signs": "agree"}, "rates": {"about": "By transition-state theory, at kT/h over the highest in free energy of the top and the two sides, with no tunnelling, diffusion or count of equivalent paths. Where two fragments meet, a constant is per site, and is to be multiplied by both coverages. The adsorbate's atoms vibrate harmonically on a rigid slab, with imaginary modes and those under 50 cm⁻¹ raised to that, which understates the entropy of what is loosely bound.", "°C": [200, 300, 400], "forward": {"rev-vdW-DF2_zero_point_change_to_the_top_eV": -0.17, "rev-vdW-DF2_prefactor_over_the_top_at_300_°C_per_s": "1.9e+11", "log10_rate_constant_per_s": {"rev-vdW-DF2": [-5.1, -2.2, -0.2], "r²SCAN+rVV10": [-5.8, -2.8, -0.7], "optB88-vdW": [-6.1, -3.0, -0.9], "RPBE": [-9.7, -6.0, -3.4], "range": [4.6, 3.8, 3.2], "range_without_RPBE": [1.0, 0.8, 0.7]}}, "backward": {"rev-vdW-DF2_zero_point_change_to_the_top_eV": -0.01, "rev-vdW-DF2_prefactor_over_the_top_at_300_°C_per_s": "7.9e+12", "log10_rate_constant_per_s": {"rev-vdW-DF2": [-1.8, 0.8, 2.6], "r²SCAN+rVV10": [0.1, 2.4, 3.9], "optB88-vdW": [-3.4, -0.6, 1.5], "RPBE": [-2.9, -0.1, 1.8], "range": [3.5, 3.0, 2.4], "range_without_RPBE": [3.5, 3.0, 2.4]}}, "from_the_gas": {"about": "Of an ideal gas that is trapped at every collision, and then either leaves or takes this step, on 15 sites a nm².", "collisions_per_site_and_s_at_10_Pa": [8700.0, 7900.0, 7300.0], "log10_chance_per_collision": {"rev-vdW-DF2": [-15.9, -13.8, -12.3], "r²SCAN+rVV10": [-16.6, -14.4, -12.8], "optB88-vdW": [-15.8, -13.7, -12.2], "RPBE": [-27.9, -23.7, -20.8], "range": [12.1, 10.0, 8.6], "range_without_RPBE": [0.8, 0.7, 0.6]}}}, "in_rev-vdW-DF2": {"apart": {"CH3CH(CH3)CH(CH3)CH3*": "no bond to the slab", "CH3CH(CH3)C(CH3)CH3*": "C to 1 Al", "H*": "H to 1 Al"}, "along_the_path": {"before": {"eV_against_the_top_on_the_structures_mesh": -1.65, "parting_C5–H6_Å": 1.12, "bonded": "no bond to the slab"}, "top": {"eV_against_the_top_on_the_structures_mesh": 0.0, "parting_C5–H6_Å": 1.61, "bonded": "C to 1 Al; H to 1 Al"}, "after": {"eV_against_the_top_on_the_structures_mesh": -1.26, "parting_C5–H6_Å": 2.73, "bonded": "C to 1 Al; H to 1 Ru"}}, "at_the_top": {"bonds_to_the_slab_Å": {"C5–Al(s)": [2.48], "H6–Al(s)": [1.74]}, "own_bonds_Å": {"C1–C5": 1.52, "C5–C7": 1.54, "C5–C11": 1.54, "C11–C13": 1.54, "C11–C17": 1.53}, "bader_charge_e": -0.74, "bader_charges_e": {"C1": -0.01, "C5": -0.24, "C7": 0.0, "C11": 0.06, "C13": 0.03, "C17": 0.02}, "work_function_eV": {"clean": 3.36, "with_it": 3.09}, "largest_move_of_a_slab_atom_Å": 0.16, "wavenumbers_cm-1": "1267i 45 64 66 86 134 165 224 250 275 288 304 311 349 383 407 440 539 690 821 875 892 918 932 942 958 1029 1050 1083 1137 1138 1198 1241 1274 1324 1341 1349 1367 1410 1424 1425 1433 1441 1443 1455 1461 1559 2536 2827 2845 2921 2925 2934 2942 2963 2985 2992 2996 3004 3019", "structure_Å": "C1 0.00 0.00 2.80; H2 -0.04 0.24 3.88; H3 -0.98 -0.41 2.51; H4 0.13 0.98 2.29; C5 1.17 -0.92 2.46; H6 0.53 -1.11 0.99; C7 2.44 -0.24 3.00; H8 2.40 -0.19 4.11; H9 3.37 -0.75 2.72; H10 2.50 0.80 2.64; C11 0.98 -2.36 2.97; H12 0.48 -2.94 2.13; C13 0.02 -2.51 4.16; H14 -0.99 -2.16 3.94; H15 -0.05 -3.57 4.46; H16 0.40 -1.95 5.03; C17 2.28 -3.10 3.28; H18 2.08 -4.17 3.46; H19 2.75 -2.69 4.19; H20 3.00 -3.03 2.46; Al(s) 2.01 -0.83 0.13"}}, "notes": ["In RPBE the reactant lies above the free molecule at this structure, so that method's rates here mean little.", "No barrier was sought between the gas and its adsorbed state."], "run_times": ["a search for a fragment's poses with the learned potential PET-MAD (104 atoms): 633 s on 16 vCPUs (AMD EPYC).", "a search for a step's saddles with the learned potential PET-MAD (104 atoms): 1,297 s on 16 vCPUs (AMD EPYC).", "rev-vdW-DF2 search for a saddle and its ends in our DFT code, with the learned potential PET-MAD choosing the steps (104 atoms): 1,003 s on 16 vCPUs (AMD EPYC).", "rev-vdW-DF2 relaxation of a slab in our DFT code (84 atoms): 28 s on 16 vCPUs (AMD EPYC).", "rev-vdW-DF2 single point on a slab in our DFT code, with a search for lower electronic states, 3 runs (84 to 104 atoms): 16 to 356 s each on 16 vCPUs (AMD EPYC).", "r²SCAN+rVV10 single point on a slab in our DFT code, with a search for lower electronic states, 2 runs (84 to 104 atoms): 105 to 174 s each on 16 vCPUs (AMD EPYC).", "optB88-vdW single point on a slab in our DFT code, with a search for lower electronic states, 2 runs (84 to 104 atoms): 30 to 67 s each on 16 vCPUs (AMD EPYC).", "RPBE single point on a slab in our DFT code, with a search for lower electronic states, 2 runs (84 to 104 atoms): 25 to 38 s each on 16 vCPUs (AMD EPYC).", "searches for saddles and their ends with a learned potential, and not DFT (104 atoms): 6 s on one shared H100.", "rev-vdW-DF2 force constants of an adsorbate by finite differences in our DFT code, 4 runs (104 atoms): 530 to 727 s each on 16 vCPUs (AMD EPYC)."]}